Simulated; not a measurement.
{"formula": "KMnCl2F", "space_group": "P4/mmm", "property": "effective masses", "method": {"name": "r²SCAN+U without spin–orbit coupling or phonons, as the bare bands' conductivity masses, averaged over each edge's carriers at 300 K", "program": "The DFT code and BoltzTraP2 26.3.1"}, "notes": ["A carrier's mass is the harmonic mean over directions.", "The distance to the next band is the least at one k-point, among the states within 0.1 eV of the edge.", "The moments are held in their order, which a real crystal may have lost at 300 K. Another order, even of nearly the same energy, can halve or double a heavy mass.", "These masses can depend strongly on the U, and with the same U two codes differed by a quarter in one of our tests. Real carriers in such a crystal may hop as small polarons, which are left out.", "The remaining notes are on the crystal's structure and ground state.", "In our tests on five chlorides and bromides, the gap in r²SCAN with a U was up to 1.5 eV too narrow. We have tested no fluoride, whose gap may be several eV too narrow.", "r²SCAN+U can choose the wrong magnetic order, or give one to a crystal that really has none."], "caution": "Some of these results are doubtful; see the notes after them.", "structure": {"cell": {"a": 5.158, "c": 4.075}, "sites": [["K", "1a", 0, 0, 0], ["Mn", "1d", 0.5, 0.5, 0.5], ["Cl", "2e", 0, 0.5, 0.5], ["F", "1c", 0.5, 0.5, 0]], "relaxed_in": "r²SCAN+U (U = 1.7 eV on Mn)", "starting_structure": "a calculated one, made by putting other elements into a structure from the Materials Project or the Crystallography Open Database and relaxing it with the learned potential PET-OMat"}, "values": {"electron_mass_mₑ": 0.44, "electron_masses_by_direction_mₑ": {"in the ab plane": 0.39, "along c": 0.58}, "electron_density_of_states_mass_mₑ": 0.44, "effective_density_of_conduction_states_at_300_K_per_cm3": 7.2e+18, "distance_to_the_next_conduction_band_of_its_spin_eV": 0.14, "hole_mass_mₑ": 4.3, "hole_masses_by_direction_mₑ": {"in the ab plane": 7.6, "along c": 2.3}, "hole_density_of_states_mass_mₑ": 13, "effective_density_of_valence_states_at_300_K_per_cm3": 1.1e+21, "distance_to_the_next_valence_band_of_its_spin_eV": 0.31}, "ground_state": {"method": "r²SCAN+U", "program": "dft", "energy_above_hull_meV_per_atom": 11, "magnetic_order": "antiferromagnetic"}, "notes_on_the_results": {"notes": ["The magnetic cell is twice as large as the crystal's primitive cell. That folds the bands, so the next band can be the same one, brought from another wavevector."], "on_the_method": {"known_error": "We have no test on magnets or on bands as narrow as its holes', whose masses depend strongly on the functional and the U, and whose real carriers often hop as small polarons."}}, "run_times": {"this_property": ["r²SCAN+U single point with band energies, 5 runs (10 atoms, 192 k-points, spin-polarised): from 9 s (bands at 36 k-points) to 39 s (bands at 320 k-points) on 16 vCPUs, summing to 1.8 min.", "r²SCAN+U single point with band energies (10 atoms, 192 k-points, bands at 25 k-points, spin-polarised): 20 s on 4 vCPUs (Intel Xeon).", "BoltzTraP2, band interpolation and Boltzmann transport (10 atoms, 8 bands, 410 irreducible k-points): 19 s on 4 vCPUs (Intel Xeon).", "Together these used 32 vCPU-minutes."]}}